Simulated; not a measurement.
{"formula": "Sc4Pd4Pt5", "space_group": "I4/m", "property": "electric field gradients and quadrupole couplings", "method": {"name": "r²SCAN", "program": "our DFT code", "known_error": "These runs use's own PAW data, which differ from the ground state's."}, "notes": ["The gradients are for atoms at rest. Vzz is the tensor's principal value of largest size. A coupling is the size of eQVzz/h, for the isotope's tabulated quadrupole moment Q (Stone, IAEA, INDC(NDS)-0833, 2021). A site's number counts its element's sites in the structure's order.", "Spin–orbit coupling is left out, which can move the gradients at and beside Pt. In our tests it moved some heavy elements' by next to nothing, and Bi's in Bi₂Se₃ by over half."], "caution": "Some of these results are doubtful; see the notes after them.", "structure": {"cell": {"a": 10.263, "c": 4.022}, "sites": [["Sc", "8h", 0.1287, 0.232, 0], ["Pd", "8h", 0.0854, 0.6133, 0], ["Pt", "2a", 0, 0, 0], ["Pt", "8h", 0.3093, 0.4421, 0]], "relaxed_in": "r²SCAN", "starting_structure": "a calculated one from the Alexandria database"}, "values": {"sites": {"Sc": {"Vzz_1e21_V_per_m2": -1.63, "asymmetry": 0.29, "isotope": "45Sc", "quadrupole_coupling_size_MHz": 8.66, "highest_NQR_line_MHz": 1.84}, "Pd": {"Vzz_1e21_V_per_m2": 5.95, "asymmetry": 0.65, "isotope": "105Pd", "quadrupole_coupling_size_MHz": 94.9, "highest_NQR_line_MHz": 26.6}, "Pt1": {"Vzz_1e21_V_per_m2": -12.7, "asymmetry": 0.0, "Vzz_axis": "along c"}, "Pt2": {"Vzz_1e21_V_per_m2": 15.5, "asymmetry": 0.92, "Vzz_axis": "at right angles to c"}}}, "ground_state": {"method": "r²SCAN", "program": "our DFT code", "energy_above_hull_meV_per_atom": 50, "magnetic_order": "none"}, "notes_on_the_results": {"notes": ["By Löwdin's projections in our DFT code, Pt1's d orbitals hold 9.04 electrons, and dxy + dx²−y² − (dxz + dyz)/2 − dz² is 0.00, with z along the axis of Vzz; Pt2's d orbitals hold 9.06 electrons, and dxy + dx²−y² − (dxz + dyz)/2 − dz² is 0.00, with z along the axis of Vzz. These counts move charge from anions to cations, so they compare only between sites with like neighbours, and to about 0.03 electron. A positive imbalance makes Vzz more positive, but uneven p orbitals, which aren't counted, often outweigh it.", "The gradient at Pd, Pt1 and Pt2 is what is left of large parts that cancel. In our repeats of gradients over 0.3 × 10²¹ V/m² that passed our other checks, our DFT code's and VASP's sizes differed by over a quarter at 3 of 36 sites of Pd.", "At Sc and Pd, a coarser mesh of k-points may change the gradient by up to a quarter, or by 0.04 × 10²¹ V/m² where it is small.", "We haven't compared a gradient at Pt1 and Pt2 with measurement, so the known error doesn't cover it.", "Where the asymmetry is near 1, Vzz's sign and axis say little."]}, "run_times": {"this_property": ["Our DFT code, r²SCAN single point with electric field gradients (13 atoms, 1,029 k-points): 98 s on 4 vCPUs (Intel Xeon).", "Our DFT code, r²SCAN single point with electric field gradients on a coarser k-mesh as a check (13 atoms, 648 k-points): 1.9 min on 4 vCPUs (Intel Xeon).", "Our DFT code, r²SCAN single point (13 atoms, 648 k-points): 10 s on 16 vCPUs (AMD EPYC).", "Together these used 17 vCPU-minutes."]}}